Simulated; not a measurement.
{"material": "RhSn on β-Ga₂O₃(001)", "family": "contacts to zinc oxide and gallium oxide", "design": {"semiconductor": "beta-Ga2O3", "face": "(001)", "contact": "RhSn"}, "name": "RhSn on β-Ga₂O₃(001)", "semiconductor": "beta-Ga2O3", "semiconductor_face": "(001)", "contact": "RhSn", "contact_structure": "relaxed from COD 1538742", "contact_space_group": "P2_13", "spin": "none, so any magnetic order is left out", "terminating_element": null, "segregated_element": null, "method": "Periodic cells of alternating semiconductor and contact, each with two interfaces and its own orientation of the contact, which takes the strain. The learned potential PET-MAD chose each cell's endings and arrangement. The DFT code then relaxed all but the semiconductor's middle in r²SCAN (PAW, 480 eV). A barrier joins r²SCAN's Fermi level to the bulk's HSE06 band edges through the electrostatic potential in that middle. It and the interface energy are means of the cell's two interfaces. The interface energy is against the bulk semiconductor and the strained contact, whose strain energy is the learned potential's, at the chemical potentials given, which are in the middle of any range that is left free, and against the pure element for any added atoms. That with no reservoir has each cell at the potentials that favour it least, of those that the two crystals allow. A relaxation has settled once its forces are under 0.12 eV/Å and the next step promises under 0.03 eV, or once they are under 0.35 eV/Å and two steps have gained under 0.03 eV.", "check_against_measurements": {"summary": "This method failed its comparison with measurements on such contacts. Against published electron barriers of 28 contacts on ZnO and β-Ga₂O₃, it was 0.57 eV off (root mean square), and 0.28 eV too low on average. The difference between two contacts was 0.75 eV off, which is worse than the 0.25 eV of predicting none, as it makes barriers vary with the metal far more than measured ones do. Compounds and interface energies are unchecked. That comparison came before the search was made to favour stoichiometric faces, and a rerun of most of its cases was still worse than predicting none. The calculated gaps of ZnO and β-Ga₂O₃ are only 2.50 and 4.19 eV, against a measured 3.35 (as quoted in Allen's thesis, University of Canterbury, 2008) and 4.88 (as quoted by Mock et al., Physical Review B 96, 245205, 2017), so hole barriers are probably too low. So these values are this method's, and aren't known to be a real contact's.", "properties": {}}, "notes": ["every interface is clean and at 0 K; the search lets the outer 3 to 4 Å of each crystal mix, which for a reactive metal can take up most or all of the contact, as that may be only 11 Å thick", "the search is short and can miss the lowest arrangement, and the barriers have no image lowering or band bending", "the k-mesh is shifted to leave out the zone's centre, so states at a band's very edge aren't sampled; a negative barrier means that the Fermi level lies in the band, and its size is rough", "in choosing the cells, any more or less O than a stoichiometric face has was priced at whichever end of the semiconductor's range of chemical potentials favours it least"], "caution": "Some of these results are doubtful; see the notes after them.", "electron_barrier_eV": 1.07, "hole_barrier_eV": 3.12, "hse06_band_gap_eV": 4.19, "interface_energy_J_per_m2": 1.64, "interface_energy_with_no_reservoir_J_per_m2": 1.84, "values_are": "means over the cells", "cells_without_a_result": 0, "barrier_standard_error_eV": 0.2, "barrier_standard_error_is": "from these cells' scatter", "chemical_potentials_against_the_elements_eV": {"Ga": -2.61, "O": -1.74, "Rh": -0.52, "Sn": -0.52}, "cells": [{"contact_face": "(110)", "contact_strains_percent": [5.1, -5.7], "area_angstrom2": 74.5, "formula": "Ga64O96Rh28Sn31", "electron_barrier_eV": 1.26, "hole_barrier_eV": 2.92, "interface_energy_J_per_m2": 1.58, "k_mesh": [4, 4, 1], "largest_force_eV_per_angstrom": 0.113, "relaxation_settled": true, "thickest_mixed_layer_angstrom": 0.0, "contact_atoms": 59, "contact_atoms_over_3.6_angstrom_from_the_semiconductors": 42, "structure_from_the_learned_potential": {"lattice_angstrom": [[4.557, 6.128, 0.0], [-7.596, 6.128, 0.0], [1.285, -0.902, 37.229]], "species": ["Rh", "Rh", "Rh", "Rh", "Rh", "Sn", "Sn", "Rh", "Sn", "Sn", "Sn", "Sn", "Sn", "Rh", "O", "O", "O", "O", "Ga", "Ga", "Ga", "Ga", "O", "O", "O", "O", "Ga", "Ga", "Ga", "Ga", "O", "O", "O", "O", "O", "O", "O", "O", "Ga", "Ga", "Ga", "Ga", "O", "O", "O", "O", "Ga", "Ga", "Ga", "Ga", "O", "O", "O", "O", "O", "O", "O", "O", "Ga", "Ga", "Ga", "Ga", "O", "O", "O", "O", "Ga", "Ga", "Ga", "Ga", "O", "O", "O", "O", "O", "O", "O", "O", "Ga", "Ga", "Ga", "Ga", "O", "O", "O", "O", "Ga", "Ga", "Ga", "Ga", "O", "O", "O", "O", "O", "O", "O", "O", "Ga", "Ga", "Ga", "Ga", "O", "O", "O", "O", "Ga", "Ga", "Ga", "Ga", "O", "O", "O", "O", "O", "O", "O", "O", "Ga", "Ga", "Ga", "Ga", "O", "O", "O", "O", "Ga", "Ga", "Ga", "Ga", "O", "O", "O", "O", "O", "O", "O", "O", "Ga", "Ga", "Ga", "Ga", "O", "O", "O", "O", "Ga", "Ga", "Ga", "Ga", "O", "O", "O", "O", "O", "O", "O", "O", "O", "Ga", "Ga", "Ga", "Ga", "O", "O", "O", "Ga", "Ga", "Ga", "Ga", "O", "O", "O", "O", "Rh", "Sn", "Sn", "Sn", "Sn", "Rh", "Rh", "Sn", "Sn", "Rh", "Rh", "Sn", "Sn", "Rh", "Rh", "Rh", "Rh", "Sn", "Sn", "Rh", "Rh", "Sn", "Sn", "Sn", "Sn", "Rh", "Rh", "Sn", "Sn", "Rh", "Rh", "Rh", "Rh", "Sn", "Sn", "Rh", "Rh", "Sn", "Sn", "Sn", "Sn", "Rh", "Rh", "Sn", "Sn"], "cartesian_positions_angstrom": [[-3.129, 3.645, -14.867], [-6.947, 6.769, -14.609], [-4.011, 6.661, -14.649], [-0.008, 3.703, -14.568], [0.903, 6.718, -13.856], [-1.721, 5.878, -13.769], [-5.243, 8.868, -13.686], [-2.834, 10.016, -13.158], [-0.398, 8.849, -12.98], [3.283, 5.957, -12.75], [-1.721, 2.67, -12.791], [-5.572, 5.755, -12.503], [0.568, 4.871, -12.058], [-3.278, 4.635, -11.975], [3.037, 6.169, -10.688], [-6.046, 6.397, -10.672], [-3.062, 6.235, -10.65], [0.005, 6.237, -10.631], [-2.994, 9.566, -10.555], [0.078, 9.533, -10.102], [1.495, 3.319, -10.086], [-1.616, 3.365, -10.074], [-1.484, 8.534, -10.046], [-4.512, 8.561, -10.047], [-0.065, 2.34, -9.888], [1.502, 8.412, -9.695], [-1.539, 6.615, -9.538], [-0.012, 0.417, -9.512], [-4.517, 6.66, -9.484], [1.515, 6.539, -9.448], [-2.991, 10.784, -8.971], [-1.529, 4.69, -8.788], [1.515, 4.658, -8.786], [-4.558, 4.709, -8.778], [-6.069, 6.774, -8.135], [-3.028, 6.786, -8.118], [3.051, 6.709, -8.101], [-0.023, 6.738, -8.09], [-1.518, 10.962, -7.468], [3.048, 4.817, -7.432], [-3.048, 4.867, -7.389], [-0.017, 4.852, -7.385], [-4.565, 9.049, -7.148], [-1.501, 9.061, -7.145], [-0.009, 2.93, -7.107], [-3.031, 2.947, -7.058], [-3.026, 8.106, -6.8], [-1.523, 1.932, -6.791], [0.006, 8.074, -6.788], [-6.083, 8.069, -6.787], [-3.03, 11.3, -6.296], [-4.571, 5.234, -6.259], [1.525, 5.204, -6.263], [-1.53, 5.238, -6.249], [-0.001, 7.605, -5.022], [-1.515, 1.462, -5.025], [-3.039, 7.63, -5.035], [-6.078, 7.606, -5.025], [-3.038, 10.878, -4.484], [-4.557, 4.751, -4.484], [1.519, 4.751, -4.484], [-1.519, 4.751, -4.484], [0.0, 3.757, -4.196], [-4.557, 9.885, -4.196], [-3.038, 3.757, -4.196], [-1.519, 9.885, -4.196], [0.0, 1.848, -3.866], [-4.557, 7.976, -3.866], [1.519, 7.976, -3.866], [-1.519, 7.976, -3.866], [-3.038, 12.213, -3.178], [-4.557, 6.085, -3.178], [1.519, 6.085, -3.178], [-1.519, 6.085, -3.178], [0.0, 8.141, -2.462], [-1.519, 2.013, -2.462], [-3.038, 8.141, -2.462], [-6.076, 8.141, -2.462], [0.0, 6.251, -1.775], [3.038, 6.251, -1.775], [-3.038, 6.251, -1.775], [-6.076, 6.251, -1.775], [0.0, 4.341, -1.445], [3.038, 4.341, -1.445], [-3.038, 4.341, -1.445], [-1.519, 10.469, -1.445], [0.0, 9.476, -1.156], [-1.519, 3.348, -1.156], [-3.038, 9.476, -1.156], [1.519, 3.348, -1.156], [0.0, 0.476, -0.616], [-4.557, 6.604, -0.616], [1.519, 6.604, -0.616], [-1.519, 6.604, -0.616], [0.0, 9.008, 0.616], [-1.519, 2.88, 0.616], [-3.038, 9.008, 0.616], [1.519, 2.88, 0.616], [0.0, 0.008, 1.156], [-4.557, 6.136, 1.156], [1.519, 6.136, 1.156], [-1.519, 6.136, 1.156], [0.0, 5.143, 1.445], [3.038, 5.143, 1.445], [-3.038, 5.143, 1.445], [-6.076, 5.143, 1.445], [0.0, 3.233, 1.775], [-4.557, 9.361, 1.775], [-3.038, 3.233, 1.775], [-1.519, 9.361, 1.775], [0.0, 1.343, 2.462], [-4.557, 7.471, 2.462], [1.519, 7.471, 2.462], [-1.519, 7.471, 2.462], [0.0, 9.527, 3.178], [-1.519, 3.399, 3.178], [-3.038, 9.527, 3.178], [1.519, 3.399, 3.178], [0.0, 7.636, 3.866], [-1.519, 1.509, 3.866], [-3.038, 7.636, 3.866], [-6.076, 7.636, 3.866], [0.0, 5.727, 4.196], [3.038, 5.727, 4.196], [-3.038, 5.727, 4.196], [-6.076, 5.727, 4.196], [-4.557, 4.734, 4.484], [-1.519, 4.734, 4.484], [-3.038, 10.861, 4.484], [1.519, 4.734, 4.484], [0.006, 1.893, 5.014], [-4.558, 7.986, 5.042], [1.511, 8.023, 5.029], [-1.516, 7.995, 5.039], [-4.572, 4.301, 6.286], [-1.53, 4.285, 6.267], [-3.019, 10.358, 6.258], [1.528, 4.243, 6.245], [-0.002, 1.404, 6.773], [-1.514, 7.535, 6.808], [1.526, 7.548, 6.8], [-4.562, 7.518, 6.812], [3.038, 6.509, 6.949], [-3.035, 6.545, 7.129], [-6.088, 6.539, 7.139], [0.01, 6.548, 7.147], [0.011, 4.631, 7.371], [3.051, 4.622, 7.375], [-3.056, 4.64, 7.428], [-1.523, 10.752, 7.446], [0.028, 2.766, 8.05], [-3.081, 2.766, 8.107], [-4.551, 8.856, 8.134], [-1.497, 8.845, 8.157], [1.528, 4.782, 8.789], [-3.036, 10.91, 8.81], [-1.542, 4.788, 8.833], [-4.547, 4.776, 8.946], [3.05, 7.184, 9.428], [1.484, 2.904, 9.467], [-1.525, 2.934, 9.477], [-3.059, 9.014, 9.518], [-0.004, 9.01, 9.58], [-3.014, 7.122, 9.883], [-6.045, 7.125, 9.899], [0.064, 7.064, 9.996], [-0.054, 0.089, 10.04], [1.671, 6.094, 10.085], [-1.492, 6.112, 10.136], [-4.514, 6.079, 10.318], [-0.028, 3.202, 10.654], [-1.574, 9.31, 10.75], [-4.617, 9.37, 10.768], [-3.019, 3.019, 10.795], [3.182, 5.447, 11.979], [-1.93, 10.706, 12.232], [1.868, 7.82, 12.408], [-5.209, 8.255, 12.474], [-1.724, 4.937, 12.58], [-0.198, 2.738, 12.694], [-4.271, 5.828, 12.788], [-2.374, 7.752, 13.575], [1.297, 4.751, 13.632], [0.039, 7.091, 14.238], [-3.734, 9.956, 14.218], [-0.414, 0.542, 14.235], [-4.329, 3.644, 14.338], [-1.957, 2.543, 15.126], [-5.801, 5.626, 15.284], [-2.76, 5.643, 15.284], [0.99, 2.622, 15.39], [-4.308, 7.739, 15.943], [-0.504, 4.719, 16.03], [-1.776, 8.633, 16.165], [2.037, 5.599, 16.104], [0.708, 7.754, 16.789], [-3.155, 10.76, 16.774], [-4.552, 4.738, 17.36], [-0.747, 1.664, 17.304], [-2.172, 3.943, 17.964], [-5.95, 7.054, 18.002], [-2.081, 6.704, 17.996], [1.743, 3.636, 17.962], [-3.446, 8.799, 18.806], [0.349, 5.735, 18.766], [-0.435, 8.765, 18.998], [3.362, 5.744, 18.978], [-1.952, 10.898, 19.751], [1.87, 7.883, 19.801], [-3.992, 5.64, 19.848], [-0.122, 2.63, 19.821], [-1.506, 4.763, 20.459], [-5.269, 7.803, 20.523], [-2.229, 7.916, 21.042], [1.593, 4.829, 20.938], [0.141, 7.143, 21.712], [-3.603, 10.155, 21.714], [-4.346, 3.722, 21.746], [-0.412, 0.638, 21.608]]}, "structure_relaxed_in_r2scan": {"lattice_angstrom": [[4.557, 6.128, 0.0], [-7.596, 6.128, 0.0], [1.269, -0.996, 37.247]], "species": ["Rh", "Rh", "Rh", "Rh", "Rh", "Sn", "Sn", "Rh", "Sn", "Sn", "Sn", "Sn", "Sn", "Rh", "O", "O", "O", "O", "Ga", "Ga", "Ga", "Ga", "O", "O", "O", "O", "Ga", "Ga", "Ga", "Ga", "O", "O", "O", "O", "O", "O", "O", "O", "Ga", "Ga", "Ga", "Ga", "O", "O", "O", "O", "Ga", "Ga", "Ga", "Ga", "O", "O", "O", "O", "O", "O", "O", "O", "Ga", "Ga", "Ga", "Ga", "O", "O", "O", "O", "Ga", "Ga", "Ga", "Ga", "O", "O", "O", "O", "O", "O", "O", "O", "Ga", "Ga", "Ga", "Ga", "O", "O", "O", "O", "Ga", "Ga", "Ga", "Ga", "O", "O", "O", "O", "O", "O", "O", "O", "Ga", "Ga", "Ga", "Ga", "O", "O", "O", "O", "Ga", "Ga", "Ga", "Ga", "O", "O", "O", "O", "O", "O", "O", "O", "Ga", "Ga", "Ga", "Ga", "O", "O", "O", "O", "Ga", "Ga", "Ga", "Ga", "O", "O", "O", "O", "O", "O", "O", "O", "Ga", "Ga", "Ga", "Ga", "O", "O", "O", "O", "Ga", "Ga", "Ga", "Ga", "O", "O", "O", "O", "O", "O", "O", "O", "O", "Ga", "Ga", "Ga", "Ga", "O", "O", "O", "Ga", "Ga", "Ga", "Ga", "O", "O", "O", "O", "Rh", "Sn", "Sn", "Sn", "Sn", "Rh", "Rh", "Sn", "Sn", "Rh", "Rh", "Sn", "Sn", "Rh", "Rh", "Rh", "Rh", "Sn", "Sn", "Rh", "Rh", "Sn", "Sn", "Sn", "Sn", "Rh", "Rh", "Sn", "Sn", "Rh", "Rh", "Rh", "Rh", "Sn", "Sn", "Rh", "Rh", "Sn", "Sn", "Sn", "Sn", "Rh", "Rh", "Sn", "Sn"], "cartesian_positions_angstrom": [[-3.101, 3.758, -14.88], [-6.971, 6.799, -14.544], [-4.0, 6.738, -14.656], [-0.018, 3.704, -14.592], [0.907, 6.733, -13.839], [-1.714, 5.94, -13.772], [-5.276, 8.887, -13.693], [-2.869, 9.987, -13.205], [-0.395, 8.886, -13.007], [3.266, 5.929, -12.757], [-1.763, 2.67, -12.815], [-5.598, 5.744, -12.512], [0.49, 4.86, -12.049], [-3.274, 4.67, -11.986], [3.049, 6.185, -10.689], [-6.035, 6.355, -10.661], [-3.058, 6.238, -10.631], [0.006, 6.246, -10.614], [-3.004, 9.55, -10.558], [0.077, 9.533, -10.115], [1.488, 3.328, -10.083], [-1.595, 3.361, -10.082], [-1.488, 8.533, -10.041], [-4.525, 8.556, -10.034], [-0.05, 2.325, -9.87], [1.51, 8.421, -9.717], [-1.537, 6.618, -9.53], [-0.006, 0.407, -9.508], [-4.516, 6.653, -9.479], [1.524, 6.55, -9.449], [-3.0, 10.779, -8.947], [-1.522, 4.686, -8.785], [1.52, 4.664, -8.774], [-4.552, 4.703, -8.775], [-6.068, 6.77, -8.128], [-3.027, 6.786, -8.107], [3.052, 6.715, -8.098], [-0.016, 6.745, -8.083], [-1.517, 10.964, -7.472], [3.052, 4.821, -7.438], [-3.046, 4.872, -7.395], [-0.01, 4.861, -7.388], [-4.564, 9.052, -7.137], [-1.502, 9.065, -7.131], [-0.006, 2.937, -7.097], [-3.029, 2.952, -7.057], [-3.027, 8.11, -6.799], [-1.52, 1.94, -6.794], [0.009, 8.084, -6.788], [-6.083, 8.075, -6.791], [-3.028, 11.296, -6.29], [-4.57, 5.225, -6.256], [1.528, 5.202, -6.257], [-1.526, 5.229, -6.248], [-0.0, 7.618, -5.019], [-1.515, 1.477, -5.023], [-3.038, 7.637, -5.03], [-6.078, 7.618, -5.024], [-3.038, 10.878, -4.484], [-4.557, 4.751, -4.484], [1.519, 4.751, -4.484], [-1.519, 4.751, -4.484], [0.0, 3.757, -4.196], [-4.557, 9.885, -4.196], [-3.038, 3.757, -4.196], [-1.519, 9.885, -4.196], [0.0, 1.848, -3.866], [-4.557, 7.976, -3.866], [1.519, 7.976, -3.866], [-1.519, 7.976, -3.866], [-3.038, 12.213, -3.178], [-4.557, 6.085, -3.178], [1.519, 6.085, -3.178], [-1.519, 6.085, -3.178], [0.0, 8.141, -2.462], [-1.519, 2.013, -2.462], [-3.038, 8.141, -2.462], [-6.076, 8.141, -2.462], [0.0, 6.251, -1.775], [3.038, 6.251, -1.775], [-3.038, 6.251, -1.775], [-6.076, 6.251, -1.775], [0.0, 4.341, -1.445], [3.038, 4.341, -1.445], [-3.038, 4.341, -1.445], [-1.519, 10.469, -1.445], [0.0, 9.476, -1.156], [-1.519, 3.348, -1.156], [-3.038, 9.476, -1.156], [1.519, 3.348, -1.156], [0.0, 0.476, -0.616], [-4.557, 6.604, -0.616], [1.519, 6.604, -0.616], [-1.519, 6.604, -0.616], [0.0, 9.008, 0.616], [-1.519, 2.88, 0.616], [-3.038, 9.008, 0.616], [1.519, 2.88, 0.616], [0.0, 0.008, 1.156], [-4.557, 6.136, 1.156], [1.519, 6.136, 1.156], [-1.519, 6.136, 1.156], [0.0, 5.143, 1.445], [3.038, 5.143, 1.445], [-3.038, 5.143, 1.445], [-6.076, 5.143, 1.445], [0.0, 3.233, 1.775], [-4.557, 9.361, 1.775], [-3.038, 3.233, 1.775], [-1.519, 9.361, 1.775], [0.0, 1.343, 2.462], [-4.557, 7.471, 2.462], [1.519, 7.471, 2.462], [-1.519, 7.471, 2.462], [0.0, 9.527, 3.178], [-1.519, 3.399, 3.178], [-3.038, 9.527, 3.178], [1.519, 3.399, 3.178], [0.0, 7.636, 3.866], [-1.519, 1.509, 3.866], [-3.038, 7.636, 3.866], [-6.076, 7.636, 3.866], [0.0, 5.727, 4.196], [3.038, 5.727, 4.196], [-3.038, 5.727, 4.196], [-6.076, 5.727, 4.196], [-4.557, 4.734, 4.484], [-1.519, 4.734, 4.484], [-3.038, 10.861, 4.484], [1.519, 4.734, 4.484], [0.005, 1.874, 5.014], [-4.558, 7.975, 5.036], [1.512, 8.006, 5.025], [-1.516, 7.98, 5.033], [-4.565, 4.302, 6.281], [-1.529, 4.285, 6.263], [-3.016, 10.36, 6.249], [1.532, 4.246, 6.241], [-0.002, 1.392, 6.78], [-1.513, 7.52, 6.806], [1.527, 7.536, 6.8], [-4.561, 7.508, 6.811], [3.039, 6.502, 6.954], [-3.035, 6.536, 7.118], [-6.084, 6.529, 7.125], [0.011, 6.536, 7.127], [0.012, 4.622, 7.375], [3.059, 4.612, 7.379], [-3.052, 4.631, 7.442], [-1.517, 10.74, 7.446], [0.033, 2.761, 8.047], [-3.075, 2.749, 8.107], [-4.542, 8.849, 8.124], [-1.49, 8.836, 8.139], [1.537, 4.783, 8.773], [-3.026, 10.904, 8.788], [-1.536, 4.783, 8.829], [-4.531, 4.771, 8.935], [3.082, 7.178, 9.454], [1.492, 2.914, 9.468], [-1.506, 2.929, 9.482], [-3.045, 9.0, 9.492], [0.007, 8.999, 9.573], [-3.004, 7.112, 9.881], [-6.021, 7.141, 9.892], [0.054, 7.054, 9.977], [-0.02, 0.075, 10.058], [1.674, 6.102, 10.072], [-1.493, 6.085, 10.177], [-4.504, 6.079, 10.327], [-0.008, 3.21, 10.65], [-1.566, 9.296, 10.715], [-4.604, 9.392, 10.753], [-3.002, 2.997, 10.795], [3.173, 5.4, 11.966], [-1.922, 10.694, 12.192], [1.865, 7.787, 12.417], [-5.156, 8.291, 12.481], [-1.751, 4.894, 12.63], [-0.153, 2.743, 12.71], [-4.284, 5.828, 12.822], [-2.375, 7.757, 13.612], [1.327, 4.767, 13.656], [0.027, 7.088, 14.269], [-3.673, 9.998, 14.238], [-0.428, 0.543, 14.228], [-4.38, 3.647, 14.346], [-1.969, 2.579, 15.072], [-5.79, 5.684, 15.291], [-2.791, 5.645, 15.31], [0.979, 2.592, 15.384], [-4.3, 7.786, 15.999], [-0.506, 4.725, 16.016], [-1.772, 8.695, 16.199], [2.027, 5.613, 16.121], [0.706, 7.775, 16.793], [-3.152, 10.82, 16.787], [-4.58, 4.739, 17.361], [-0.788, 1.682, 17.293], [-2.186, 3.955, 17.953], [-6.001, 7.049, 18.01], [-2.07, 6.712, 17.981], [1.726, 3.645, 17.968], [-3.451, 8.806, 18.795], [0.336, 5.741, 18.791], [-0.444, 8.756, 19.018], [3.329, 5.736, 18.984], [-1.98, 10.882, 19.778], [1.847, 7.855, 19.831], [-4.027, 5.64, 19.837], [-0.161, 2.618, 19.829], [-1.534, 4.767, 20.444], [-5.284, 7.818, 20.486], [-2.252, 7.906, 21.046], [1.546, 4.81, 20.97], [0.096, 7.157, 21.763], [-3.645, 10.111, 21.72], [-4.339, 3.721, 21.745], [-0.433, 0.601, 21.606]]}}, {"contact_face": "(110)", "contact_strains_percent": [5.1, -5.7], "area_angstrom2": 74.5, "formula": "Ga64O96Rh28Sn32", "electron_barrier_eV": 0.87, "hole_barrier_eV": 3.31, "interface_energy_J_per_m2": 1.7, "k_mesh": [4, 4, 1], "largest_force_eV_per_angstrom": 0.029, "relaxation_settled": true, "thickest_mixed_layer_angstrom": 0.0, "contact_atoms": 60, "contact_atoms_over_3.6_angstrom_from_the_semiconductors": 45, "structure_from_the_learned_potential": {"lattice_angstrom": [[4.557, 6.128, 0.0], [-7.596, 6.128, 0.0], [-1.71, -1.722, 37.864]], "species": ["Rh", "Rh", "Rh", "Rh", "Sn", "Sn", "Rh", "Rh", "Sn", "Sn", "Sn", "Rh", "Sn", "Sn", "Rh", "Sn", "O", "O", "O", "O", "Ga", "Ga", "Ga", "O", "O", "O", "Ga", "Ga", "Ga", "Ga", "O", "Ga", "O", "O", "O", "O", "O", "O", "O", "O", "Ga", "Ga", "Ga", "Ga", "O", "O", "O", "O", "Ga", "Ga", "Ga", "Ga", "O", "O", "O", "O", "O", "O", "O", "O", "Ga", "Ga", "Ga", "Ga", "O", "O", "O", "O", "Ga", "Ga", "Ga", "Ga", "O", "O", "O", "O", "O", "O", "O", "O", "Ga", "Ga", "Ga", "Ga", "O", "O", "O", "O", "Ga", "Ga", "Ga", "Ga", "O", "O", "O", "O", "O", "O", "O", "O", "Ga", "Ga", "Ga", "Ga", "O", "O", "O", "O", "Ga", "Ga", "Ga", "Ga", "O", "O", "O", "O", "O", "O", "O", "O", "Ga", "Ga", "Ga", "Ga", "O", "O", "O", "O", "Ga", "Ga", "Ga", "Ga", "O", "O", "O", "O", "O", "O", "O", "O", "Ga", "Ga", "Ga", "Ga", "O", "O", "O", "O", "Ga", "Ga", "Ga", "Ga", "O", "O", "O", "O", "O", "O", "O", "O", "Ga", "Ga", "Ga", "Ga", "Ga", "O", "O", "O", "O", "Ga", "Ga", "Ga", "O", "O", "O", "O", "Sn", "Sn", "Sn", "Rh", "Rh", "Sn", "Sn", "Sn", "Rh", "Rh", "Sn", "Sn", "Rh", "Rh", "Rh", "Rh", "Sn", "Sn", "Rh", "Rh", "Sn", "Sn", "Sn", "Sn", "Rh", "Rh", "Sn", "Sn", "Rh", "Rh", "Rh", "Rh", "Sn", "Sn", "Rh", "Rh", "Sn", "Sn", "Sn", "Sn", "Rh", "Rh", "Sn", "Sn"], "cartesian_positions_angstrom": [[-0.787, 7.798, -15.478], [3.033, 4.662, -15.412], [-0.08, 4.671, -15.271], [-3.793, 7.836, -15.226], [-2.283, 5.783, -14.383], [1.51, 2.653, -14.36], [-0.994, 1.659, -14.251], [-4.761, 4.857, -14.132], [-2.687, 11.699, -13.662], [1.111, 8.758, -13.522], [-1.905, 8.669, -13.123], [-0.242, 6.549, -12.824], [-0.712, 3.859, -12.68], [2.248, 5.782, -12.546], [-4.315, 9.45, -12.509], [-4.572, 6.716, -12.221], [2.985, 6.384, -10.723], [-5.949, 6.275, -10.693], [-0.059, 6.327, -10.721], [-3.212, 6.22, -10.694], [1.686, 3.298, -10.311], [-3.182, 9.515, -10.284], [-1.429, 3.357, -10.172], [-3.026, 2.407, -10.043], [-1.603, 8.506, -10.02], [0.108, 2.35, -9.934], [-0.041, 9.268, -9.625], [-1.608, 6.532, -9.656], [0.025, 0.443, -9.618], [1.486, 6.558, -9.54], [-4.532, 8.466, -9.511], [-4.573, 6.585, -9.322], [-3.034, 10.84, -8.93], [1.514, 4.663, -8.929], [-1.525, 4.688, -8.871], [-4.568, 4.679, -8.72], [0.006, 6.79, -8.169], [3.024, 6.75, -8.157], [-2.996, 6.716, -8.081], [-6.101, 6.723, -8.058], [3.023, 4.85, -7.475], [0.015, 4.84, -7.473], [-1.548, 10.999, -7.361], [-3.013, 4.858, -7.351], [-1.496, 9.056, -7.193], [-3.054, 2.919, -7.182], [-0.014, 2.937, -7.149], [-4.554, 9.105, -7.0], [-1.52, 1.926, -6.819], [-3.035, 8.096, -6.804], [-6.082, 8.107, -6.79], [0.002, 8.035, -6.772], [-3.065, 11.33, -6.276], [-4.553, 5.218, -6.245], [1.507, 5.215, -6.296], [-1.485, 5.199, -6.274], [-0.001, 7.601, -5.023], [-1.527, 1.492, -5.045], [-3.023, 7.61, -5.04], [-6.085, 7.605, -5.031], [-3.038, 10.878, -4.484], [-4.557, 4.751, -4.484], [1.519, 4.751, -4.484], [-1.519, 4.751, -4.484], [0.0, 3.757, -4.196], [-4.557, 9.885, -4.196], [-3.038, 3.757, -4.196], [-1.519, 9.885, -4.196], [0.0, 1.848, -3.866], [-4.557, 7.976, -3.866], [1.519, 7.976, -3.866], [-1.519, 7.976, -3.866], [-3.038, 12.213, -3.178], [-4.557, 6.085, -3.178], [1.519, 6.085, -3.178], [-1.519, 6.085, -3.178], [0.0, 8.141, -2.462], [-1.519, 2.013, -2.462], [-3.038, 8.141, -2.462], [-6.076, 8.141, -2.462], [0.0, 6.251, -1.775], [3.038, 6.251, -1.775], [-3.038, 6.251, -1.775], [-6.076, 6.251, -1.775], [0.0, 4.341, -1.445], [3.038, 4.341, -1.445], [-3.038, 4.341, -1.445], [-1.519, 10.469, -1.445], [0.0, 9.476, -1.156], [-1.519, 3.348, -1.156], [-3.038, 9.476, -1.156], [1.519, 3.348, -1.156], [0.0, 0.476, -0.616], [-4.557, 6.604, -0.616], [1.519, 6.604, -0.616], [-1.519, 6.604, -0.616], [0.0, 9.008, 0.616], [-1.519, 2.88, 0.616], [-3.038, 9.008, 0.616], [1.519, 2.88, 0.616], [0.0, 0.008, 1.156], [-4.557, 6.136, 1.156], [1.519, 6.136, 1.156], [-1.519, 6.136, 1.156], [0.0, 5.143, 1.445], [3.038, 5.143, 1.445], [-3.038, 5.143, 1.445], [-6.076, 5.143, 1.445], [0.0, 3.233, 1.775], [-4.557, 9.361, 1.775], [-3.038, 3.233, 1.775], [-1.519, 9.361, 1.775], [0.0, 1.343, 2.462], [-4.557, 7.471, 2.462], [1.519, 7.471, 2.462], [-1.519, 7.471, 2.462], [0.0, 9.527, 3.178], [-1.519, 3.399, 3.178], [-3.038, 9.527, 3.178], [1.519, 3.399, 3.178], [0.0, 7.636, 3.866], [-1.519, 1.509, 3.866], [-3.038, 7.636, 3.866], [-6.076, 7.636, 3.866], [0.0, 5.727, 4.196], [3.038, 5.727, 4.196], [-3.038, 5.727, 4.196], [-6.076, 5.727, 4.196], [-4.557, 4.734, 4.484], [-1.519, 4.734, 4.484], [-3.038, 10.861, 4.484], [1.519, 4.734, 4.484], [0.001, 1.89, 5.012], [-4.573, 7.974, 5.062], [1.531, 7.994, 5.046], [-1.518, 8.025, 5.03], [-4.555, 4.297, 6.283], [-1.505, 4.272, 6.273], [-3.033, 10.394, 6.264], [1.504, 4.252, 6.256], [-0.007, 1.436, 6.747], [-1.518, 7.552, 6.791], [-4.567, 7.511, 6.839], [1.532, 7.551, 6.822], [-3.029, 6.541, 7.088], [0.005, 6.562, 7.093], [-6.122, 6.548, 7.218], [3.063, 6.546, 7.175], [3.017, 4.588, 7.38], [0.007, 4.66, 7.417], [-1.501, 10.725, 7.421], [-3.034, 4.649, 7.437], [-3.013, 2.774, 8.107], [-4.572, 8.866, 8.13], [0.002, 2.693, 8.137], [-1.51, 8.863, 8.143], [1.517, 4.812, 8.801], [-1.497, 4.833, 8.818], [-3.046, 10.882, 8.802], [-4.575, 4.834, 8.928], [1.517, 2.937, 9.531], [-1.514, 2.943, 9.527], [-0.014, 9.078, 9.536], [0.044, 0.255, 9.532], [-3.064, 9.031, 9.607], [-3.069, 7.134, 9.772], [0.098, 7.152, 9.819], [-6.026, 7.141, 10.008], [3.05, 7.143, 9.97], [-1.479, 6.235, 10.018], [1.545, 6.059, 10.248], [-4.496, 6.082, 10.442], [-0.022, 3.276, 10.675], [-3.031, 3.227, 10.634], [-4.593, 9.366, 10.723], [-1.546, 9.354, 10.766], [2.209, 4.365, 12.274], [-1.615, 6.657, 12.601], [-2.787, 3.693, 12.583], [-0.189, 3.126, 12.777], [-4.199, 5.86, 12.9], [-1.383, 9.946, 12.794], [-6.488, 7.057, 13.178], [2.649, 7.181, 13.668], [-3.51, 10.955, 14.097], [0.152, 7.995, 14.135], [-3.782, 8.262, 14.322], [-0.015, 5.123, 14.503], [1.446, 3.089, 15.257], [-2.343, 6.26, 15.244], [-1.557, 3.112, 15.481], [-5.388, 6.297, 15.548], [-0.094, 1.017, 16.216], [-3.927, 4.152, 15.638], [1.952, 6.245, 16.103], [-1.842, 9.355, 16.147], [-0.451, 7.272, 16.789], [-4.262, 10.25, 16.794], [0.184, 4.052, 17.413], [-3.579, 7.152, 17.386], [-2.248, 4.82, 17.933], [-5.957, 7.959, 18.072], [-2.357, 2.132, 18.0], [-6.032, 5.125, 18.012], [3.653, 6.162, 18.766], [-0.201, 9.144, 18.894], [0.651, 6.159, 18.966], [-3.175, 9.213, 19.044], [2.121, 4.032, 19.839], [-1.642, 7.005, 19.829], [-0.395, 3.171, 19.918], [-4.204, 6.195, 19.855], [-2.862, 4.046, 20.455], [-6.698, 7.093, 20.501], [2.357, 6.983, 21.009], [-1.378, 10.076, 21.078], [0.005, 7.787, 21.782], [-3.744, 10.926, 21.716], [-0.138, 5.012, 21.978], [-3.883, 8.172, 21.702]]}, "structure_relaxed_in_r2scan": {"lattice_angstrom": [[4.557, 6.128, 0.0], [-7.596, 6.128, 0.0], [-1.679, -1.707, 37.872]], "species": ["Rh", "Rh", "Rh", "Rh", "Sn", "Sn", "Rh", "Rh", "Sn", "Sn", "Sn", "Rh", "Sn", "Sn", "Rh", "Sn", "O", "O", "O", "O", "Ga", "Ga", "Ga", "O", "O", "O", "Ga", "Ga", "Ga", "Ga", "O", "Ga", "O", "O", "O", "O", "O", "O", "O", "O", "Ga", "Ga", "Ga", "Ga", "O", "O", "O", "O", "Ga", "Ga", "Ga", "Ga", "O", "O", "O", "O", "O", "O", "O", "O", "Ga", "Ga", "Ga", "Ga", "O", "O", "O", "O", "Ga", "Ga", "Ga", "Ga", "O", "O", "O", "O", "O", "O", "O", "O", "Ga", "Ga", "Ga", "Ga", "O", "O", "O", "O", "Ga", "Ga", "Ga", "Ga", "O", "O", "O", "O", "O", "O", "O", "O", "Ga", "Ga", "Ga", "Ga", "O", "O", "O", "O", "Ga", "Ga", "Ga", "Ga", "O", "O", "O", "O", "O", "O", "O", "O", "Ga", "Ga", "Ga", "Ga", "O", "O", "O", "O", "Ga", "Ga", "Ga", "Ga", "O", "O", "O", "O", "O", "O", "O", "O", "Ga", "Ga", "Ga", "Ga", "O", "O", "O", "O", "Ga", "Ga", "Ga", "Ga", "O", "O", "O", "O", "O", "O", "O", "O", "Ga", "Ga", "Ga", "Ga", "Ga", "O", "O", "O", "O", "Ga", "Ga", "Ga", "O", "O", "O", "O", "Sn", "Sn", "Sn", "Rh", "Rh", "Sn", "Sn", "Sn", "Rh", "Rh", "Sn", "Sn", "Rh", "Rh", "Rh", "Rh", "Sn", "Sn", "Rh", "Rh", "Sn", "Sn", "Sn", "Sn", "Rh", "Rh", "Sn", "Sn", "Rh", "Rh", "Rh", "Rh", "Sn", "Sn", "Rh", "Rh", "Sn", "Sn", "Sn", "Sn", "Rh", "Rh", "Sn", "Sn"], "cartesian_positions_angstrom": [[-0.795, 7.785, -15.461], [3.031, 4.651, -15.393], [-0.057, 4.701, -15.275], [-3.784, 7.847, -15.242], [-2.282, 5.785, -14.362], [1.508, 2.644, -14.365], [-0.991, 1.701, -14.275], [-4.757, 4.81, -14.121], [-2.686, 11.735, -13.701], [1.127, 8.726, -13.59], [-1.879, 8.698, -13.098], [-0.222, 6.572, -12.836], [-0.677, 3.878, -12.679], [2.254, 5.752, -12.567], [-4.31, 9.43, -12.522], [-4.571, 6.694, -12.209], [2.971, 6.368, -10.718], [-5.943, 6.254, -10.666], [-0.064, 6.328, -10.703], [-3.222, 6.218, -10.666], [1.677, 3.312, -10.336], [-3.176, 9.521, -10.296], [-1.413, 3.377, -10.176], [-3.015, 2.422, -10.023], [-1.593, 8.515, -9.98], [0.105, 2.343, -9.903], [-0.03, 9.288, -9.646], [-1.614, 6.542, -9.659], [0.017, 0.441, -9.641], [1.48, 6.566, -9.546], [-4.538, 8.476, -9.531], [-4.58, 6.602, -9.308], [-3.037, 10.846, -8.904], [1.509, 4.674, -8.897], [-1.531, 4.693, -8.842], [-4.565, 4.678, -8.702], [0.01, 6.8, -8.147], [3.023, 6.761, -8.147], [-3.003, 6.73, -8.063], [-6.091, 6.731, -8.034], [3.02, 4.866, -7.488], [0.018, 4.858, -7.479], [-1.552, 11.011, -7.368], [-3.008, 4.87, -7.356], [-1.498, 9.072, -7.141], [-3.05, 2.934, -7.141], [-0.016, 2.955, -7.114], [-4.555, 9.118, -6.993], [-1.517, 1.935, -6.824], [-3.038, 8.11, -6.804], [-6.082, 8.122, -6.794], [0.003, 8.048, -6.768], [-3.067, 11.333, -6.264], [-4.551, 5.222, -6.233], [1.509, 5.218, -6.279], [-1.485, 5.212, -6.259], [-0.0, 7.614, -5.009], [-1.526, 1.505, -5.035], [-3.026, 7.626, -5.028], [-6.083, 7.623, -5.021], [-3.038, 10.878, -4.484], [-4.557, 4.751, -4.484], [1.519, 4.751, -4.484], [-1.519, 4.751, -4.484], [0.0, 3.757, -4.196], [-4.557, 9.885, -4.196], [-3.038, 3.757, -4.196], [-1.519, 9.885, -4.196], [0.0, 1.848, -3.866], [-4.557, 7.976, -3.866], [1.519, 7.976, -3.866], [-1.519, 7.976, -3.866], [-3.038, 12.213, -3.178], [-4.557, 6.085, -3.178], [1.519, 6.085, -3.178], [-1.519, 6.085, -3.178], [0.0, 8.141, -2.462], [-1.519, 2.013, -2.462], [-3.038, 8.141, -2.462], [-6.076, 8.141, -2.462], [0.0, 6.251, -1.775], [3.038, 6.251, -1.775], [-3.038, 6.251, -1.775], [-6.076, 6.251, -1.775], [0.0, 4.341, -1.445], [3.038, 4.341, -1.445], [-3.038, 4.341, -1.445], [-1.519, 10.469, -1.445], [0.0, 9.476, -1.156], [-1.519, 3.348, -1.156], [-3.038, 9.476, -1.156], [1.519, 3.348, -1.156], [0.0, 0.476, -0.616], [-4.557, 6.604, -0.616], [1.519, 6.604, -0.616], [-1.519, 6.604, -0.616], [0.0, 9.008, 0.616], [-1.519, 2.88, 0.616], [-3.038, 9.008, 0.616], [1.519, 2.88, 0.616], [0.0, 0.008, 1.156], [-4.557, 6.136, 1.156], [1.519, 6.136, 1.156], [-1.519, 6.136, 1.156], [0.0, 5.143, 1.445], [3.038, 5.143, 1.445], [-3.038, 5.143, 1.445], [-6.076, 5.143, 1.445], [0.0, 3.233, 1.775], [-4.557, 9.361, 1.775], [-3.038, 3.233, 1.775], [-1.519, 9.361, 1.775], [0.0, 1.343, 2.462], [-4.557, 7.471, 2.462], [1.519, 7.471, 2.462], [-1.519, 7.471, 2.462], [0.0, 9.527, 3.178], [-1.519, 3.399, 3.178], [-3.038, 9.527, 3.178], [1.519, 3.399, 3.178], [0.0, 7.636, 3.866], [-1.519, 1.509, 3.866], [-3.038, 7.636, 3.866], [-6.076, 7.636, 3.866], [0.0, 5.727, 4.196], [3.038, 5.727, 4.196], [-3.038, 5.727, 4.196], [-6.076, 5.727, 4.196], [-4.557, 4.734, 4.484], [-1.519, 4.734, 4.484], [-3.038, 10.861, 4.484], [1.519, 4.734, 4.484], [-0.0, 1.88, 4.996], [-4.571, 7.964, 5.046], [1.53, 7.98, 5.036], [-1.519, 8.006, 5.021], [-4.556, 4.29, 6.269], [-1.51, 4.273, 6.262], [-3.034, 10.394, 6.255], [1.503, 4.247, 6.24], [-0.008, 1.433, 6.742], [-1.522, 7.548, 6.8], [-4.569, 7.504, 6.837], [1.529, 7.547, 6.829], [-3.033, 6.534, 7.062], [0.002, 6.557, 7.067], [-6.121, 6.539, 7.17], [3.061, 6.54, 7.137], [3.013, 4.581, 7.384], [0.002, 4.653, 7.42], [-1.498, 10.72, 7.432], [-3.041, 4.646, 7.451], [-3.011, 2.77, 8.106], [-4.575, 8.861, 8.111], [-0.002, 2.695, 8.11], [-1.516, 8.861, 8.135], [1.516, 4.812, 8.769], [-1.501, 4.836, 8.799], [-3.055, 10.887, 8.789], [-4.574, 4.828, 8.891], [1.505, 2.928, 9.511], [-1.524, 2.951, 9.539], [-0.014, 9.081, 9.552], [0.023, 0.25, 9.548], [-3.065, 9.018, 9.603], [-3.073, 7.126, 9.773], [0.092, 7.157, 9.813], [-6.038, 7.134, 9.983], [3.031, 7.146, 9.947], [-1.478, 6.217, 10.05], [1.527, 6.049, 10.252], [-4.504, 6.078, 10.463], [-0.019, 3.275, 10.646], [-3.031, 3.258, 10.647], [-4.608, 9.368, 10.688], [-1.553, 9.373, 10.747], [2.225, 4.352, 12.257], [-1.671, 6.597, 12.617], [-2.809, 3.627, 12.642], [-0.163, 3.125, 12.771], [-4.241, 5.814, 12.929], [-1.389, 9.881, 12.81], [-6.505, 7.016, 13.206], [2.651, 7.146, 13.668], [-3.5, 10.918, 14.074], [0.137, 7.928, 14.148], [-3.766, 8.237, 14.319], [-0.002, 5.1, 14.493], [1.418, 3.016, 15.26], [-2.359, 6.2, 15.25], [-1.546, 3.092, 15.439], [-5.354, 6.294, 15.565], [-0.102, 0.958, 16.209], [-3.945, 4.09, 15.711], [1.948, 6.203, 16.105], [-1.846, 9.293, 16.184], [-0.46, 7.197, 16.81], [-4.267, 10.202, 16.795], [0.198, 4.028, 17.418], [-3.549, 7.153, 17.401], [-2.244, 4.775, 17.918], [-5.956, 7.917, 18.067], [-2.351, 2.096, 17.981], [-6.032, 5.098, 18.014], [3.65, 6.134, 18.757], [-0.188, 9.118, 18.878], [0.658, 6.137, 19.001], [-3.152, 9.22, 19.068], [2.143, 4.025, 19.86], [-1.624, 7.024, 19.858], [-0.374, 3.116, 19.918], [-4.162, 6.193, 19.866], [-2.851, 4.021, 20.451], [-6.671, 7.051, 20.492], [2.401, 7.014, 21.005], [-1.336, 10.07, 21.091], [0.041, 7.815, 21.786], [-3.695, 10.95, 21.704], [-0.087, 5.031, 21.903], [-3.861, 8.181, 21.713]]}}], "notes_on_the_results": {"notes": ["the search could add or remove atoms at the chemical potentials given, as if from a reservoir, and the interface energy includes what that gained; had the two crystals been their only source, with pure elements left over, the same cells would give 1.84 J/m², or less if those elements reacted in turn", "the valence edge is the highest level on the k-mesh, without spin–orbit coupling, so the gap and the hole barrier may be a little over this method's converged values"]}, "run_times": ["structure search with the learned potential PET-MAD, 2 runs (219 to 220 atoms): 1,293 to 1,345 s each on 16 vCPUs (AMD EPYC).", "r²SCAN relaxation, 2 runs (219 to 220 atoms): 385 to 426 s each on 16 vCPUs (AMD EPYC).", "r²SCAN single point (219 atoms): 471 s on 60 vCPUs (AMD EPYC).", "r²SCAN single point (220 atoms): 289 s on 60 vCPUs (Intel Xeon)."]}